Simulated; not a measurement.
{"formula": "ScZnSn", "space_group": "P6_3/mmc", "property": "electron–phonon coupling and superconductivity", "method": {"name": "Harmonic phonons and their coupling to the electrons by linear response in PBEsol, with spin–orbit coupling, and then the isotropic Eliashberg equations, with an assumed μ* of 0.13, the conventional value (arXiv:cond-mat/9604124), which we take at the phonons' root mean square energy", "program": "dft", "known_error": "In our tests on 11 heavy superconductors it gave 0.4 to 3.4 times the measured transition temperatures, and typically 0.8 times."}, "notes": ["The mesh of phonons stands for a supercell 13 Å wide. The electrons' smearing of 0.4 eV, with which the phonons were calculated, can hide a weak charge-density wave. For the sums over the Fermi surface, the phonons and their coupling were interpolated onto a much denser mesh.", "A transition temperature of zero means that none was found down to 0.1 K.", "It's in PBEsol since we don't run r²SCAN's linear response with spin–orbit coupling."], "caution": "Some of these results are doubtful; see the notes after them.", "values": {"electron_phonon_coupling_lambda": 0.13, "lambda_by_the_element_that_moves": {"Sc": 0.04, "Zn": 0.04, "Sn": 0.05}, "three_lowest_branches_share_of_lambda_percent": 15, "most_strongly_coupled_share_of_the_zone_that_gives_half_of_lambda_percent": 43, "superconducting_temperature_K": 0.0, "superconducting_temperature_at_other_mu_star_K": {"0.10": 0, "0.16": 0}, "superconducting_temperature_anisotropic_K": 0.0, "sommerfeld_coefficient_with_phonon_enhancement_mJ_per_K2_per_mol_of_formula_units": 1.6, "states_of_both_spins_at_fermi_level_per_eV_per_atom": 0.2, "plasma_energy_eV": 2.6, "root_mean_square_fermi_speed_1e6_m_per_s": 0.51, "coupling_weighted_logarithmic_mean_phonon_energy_meV": 16, "coupling_weighted_root_mean_square_phonon_energy_meV": 19, "lambda_times_mean_square_phonon_energy_meV2": 48, "phonon_energy_below_which_half_of_lambda_lies_meV": 19, "highest_phonon_energy_meV": 30}, "structure": {"cell": {"a": 4.362, "c": 14.997}, "sites": [["Sc", "2a", 0, 0, 0], ["Sc", "2b", 0, 0, 0.25], ["Zn", "4f", "1/3", "2/3", 0.1631], ["Sn", "4f", "1/3", "2/3", 0.6102]], "relaxed_in": "r²SCAN", "starting_structure": "a calculated one from the Open Quantum Materials Database"}, "ground_state": {"method": "r²SCAN", "program": "dft", "energy_above_hull_meV_per_atom": 0, "magnetic_order": "none"}, "notes_on_the_results": {"notes": ["The values aren't for the structure given, but for the one to which it relaxes again in PBEsol without spin–orbit coupling, where its volume is 3.8% smaller and its cell's proportions change by 4%.", "With an eighth of the points on the mesh for the Fermi surface, λ comes out within 1%. The full mesh's density of states is within 3% of the converged one. The phonons' own mesh wasn't refined. The phonons were calculated directly at none of the wavevectors that would double the primitive cell, so an instability there could be missed."]}, "run_times": {"this_property": ["PBEsol single point, 2 runs (12 atoms): 10 s (54 k-points) and 18 s (484 k-points) on 4 vCPUs (Intel Xeon).", "PBEsol relaxation (12 atoms, 243 k-points, 6 steps): 27 s on 4 vCPUs (Intel Xeon).", "PBEsol+SOC DFPT electron–phonon coupling with its ground state, Boltzmann resistivity and Eliashberg equations (12 atoms, 243 k-points, 9-point q-mesh, 4,608-point fine k- and q-mesh): 2.6 h on 60 vCPUs (Intel Xeon).", "Together these used 154 vCPU-hours."]}}